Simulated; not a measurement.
{"formula": "Sn2As2Se5", "space_group": "P-3m1", "property": "spin–orbit splittings at the band edges", "method": {"name": "r²SCAN with spin–orbit coupling", "program": "dft", "known_error": "In our tests on 11 semiconductors with no atom heavier than tellurium, r²SCAN's split-off energies were typically 5% under the measured ones (in Carrier and Wei, arXiv:cond-mat/0403409), while its gaps are usually too narrow, and its spin splittings have had only one test against measurement (Sakano et al., arXiv:1205.3005)."}, "notes": ["The bands, and so the gap, were made self-consistent with spin–orbit coupling, with no atom moved.", "The crystal has an inversion, which with time reversal keeps every level twofold, so no band's spins are split.", "Coordinates of k are in the reciprocal axes of the conventional cell."], "caution": "The crystal's structure or ground state is in some doubt; see the notes after the results.", "structure": {"cell": {"a": 3.957, "c": 16.295}, "sites": [["Sn", "2d", "1/3", "2/3", 0.115], ["As", "2c", 0, 0, 0.3322], ["Se", "1a", 0, 0, 0], ["Se", "2d", "1/3", "2/3", 0.4144], ["Se", "2d", "1/3", "2/3", 0.7742]], "relaxed_in": "r²SCAN+rVV10", "starting_structure": "a guess, made by putting other elements into a structure that a learned potential had relaxed, and scaling its cell"}, "values": {"r²SCAN_gap_without_the_coupling_eV": 0.25, "r²SCAN_gap_with_the_coupling_eV": 0.21, "valence_top_at": "near k = (0.06, 0.06, 0)", "conduction_bottom_at": "Γ", "valence_spin_splitting_meV": 0, "valence_spin_splitting_coefficient_α_eV_Å": 0, "conduction_spin_splitting_meV": 0, "conduction_spin_splitting_coefficient_α_eV_Å": 0}, "ground_state": {"method": "r²SCAN+rVV10", "program": "dft", "energy_above_hull_meV_per_atom": 101, "magnetic_order": "none"}, "notes_on_the_results": {"notes": ["Without the coupling, the conduction edge at Γ has three levels within 549 meV. With it, the second pair of levels there lies 505 meV higher than the first, and the third 723 meV higher. The closest fit to one threefold level has a split-off energy of 355 meV. That doesn't count as a value, since levels so far apart may be unrelated, and fit by chance.", "Without the coupling, the valence edge isn't a threefold level that lies clear of the other bands, so it gets no split-off energy.", "The remaining notes are on the crystal's structure and ground state.", "In r²SCAN+rVV10, a gap as narrow as this crystal's is often half the real one, or less."]}, "run_times": {"this_property": ["r²SCAN single point, 2 runs (9 atoms): 8 s (72 k-points) and 13 s (225 k-points) on 4 vCPUs (AMD EPYC).", "r²SCAN single point with band energies, 3 runs (9 atoms, 144 k-points): from 14 s (bands at 37 k-points) to 20 s (bands at 96 k-points) on 4 vCPUs (AMD EPYC), summing to 50 s.", "r²SCAN+SOC single point with band energies (9 atoms, 98 k-points, with a search for the band edges over many further k-points): 13 s on 16 vCPUs (AMD EPYC).", "Together these used 8.2 vCPU-minutes."]}}